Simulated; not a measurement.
{"formula": "Sc5Cu4Ga", "space_group": "P4/mmm", "property": "plasma frequency and Fermi velocity", "method": {"name": "r²SCAN", "program": "The DFT code and BoltzTraP2 26.3.1", "known_error": "In our tests on 28 metals, its plasma frequencies missed the measured ones by 13% in the median and were mostly too high, most of all in the magnets Fe and FeSn, at 1.7 and 2.6 times the measured."}, "notes": ["BoltzTraP2 interpolated the bands from 304 irreducible k-points. The sums over the Fermi surface are at 300 K, without spin–orbit coupling. The plasma frequency is Drude's, unscreened. All electrons are taken to have one mean free path λ, which isn't calculated. Correlations that make electrons heavier are left out."], "values": {"plasma_frequency_eV": 4.44, "rms_fermi_velocity_1e5_m_per_s": 4.45, "resistivity_times_mean_free_path_1e-16_ohm_m2": 11.6, "lowest_plasma_frequency_eV": 3.65, "highest_plasma_frequency_eV": 4.79, "resistivity_times_mean_free_path_along_best_axis_1e-16_ohm_m2": 10.1, "resistivity_times_mean_free_path_along_worst_axis_1e-16_ohm_m2": 16.5}, "structure": {"cell": {"a": 3.245, "c": 16.434}, "sites": [["Sc", "1a", 0, 0, 0], ["Sc", "2g", 0, 0, 0.1971], ["Sc", "2g", 0, 0, 0.3932], ["Cu", "2h", 0.5, 0.5, 0.0972], ["Cu", "2h", 0.5, 0.5, 0.2964], ["Ga", "1d", 0.5, 0.5, 0.5]], "relaxed_in": "r²SCAN", "starting_structure": "a calculated one from the Alexandria database"}, "ground_state": {"method": "r²SCAN", "program": "dft", "energy_above_hull_meV_per_atom": 10, "magnetic_order": "none"}, "notes_on_the_results": {"notes": ["The plasma frequency is 4.79 eV in the ab plane and 3.65 along c, with a root mean square of 4.44. On their own k-mesh, these sums have 0.66 states per eV and atom at the Fermi level.", "The resistivity times λ is 10.1 × 10⁻¹⁶ Ω m² in the ab plane and 16.5 along c, with a harmonic mean of 11.6."]}, "run_times": {"this_property": ["r²SCAN single point with band energies (10 atoms, 288 k-points, bands at 56 k-points): 19 s on 4 vCPUs (AMD EPYC).", "r²SCAN single point with band energies, 4 runs (10 atoms, 288 k-points): from 7 s (bands at 128 k-points) to 18 s (bands at 320 k-points) on 16 vCPUs (AMD EPYC), summing to 58 s.", "BoltzTraP2, band interpolation and Boltzmann transport, 3 runs (10 atoms): from 6 s (8 bands, 56 irreducible k-points) to 9 s (9 bands, 128 irreducible k-points) on 4 vCPUs (AMD EPYC), summing to 23 s.", "Together these used 18 vCPU-minutes."]}}